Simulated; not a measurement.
{"material": "GdB₆ on diamond(001)", "family": "contacts to diamond", "design": {"semiconductor": "diamond", "face": "(001)", "contact": "GdB6", "termination": null}, "name": "GdB₆ on diamond(001)", "semiconductor": "diamond", "semiconductor_face": "(001)", "contact": "GdB6", "contact_structure": "relaxed from COD 1009053", "contact_space_group": "Pm-3m", "spin": "none, so any magnetic order is left out", "terminating_element": null, "segregated_element": null, "method": "Periodic cells of alternating semiconductor and contact, each with two interfaces and its own orientation of the contact, which takes the strain. The learned potential PET-MAD chose each cell's endings and arrangement. Our DFT code then relaxed all but the semiconductor's middle in r²SCAN (PAW, 480 eV). A barrier joins r²SCAN's Fermi level to the bulk's HSE06 band edges through the electrostatic potential in that middle, with spin–orbit coupling in the valence edge. It and the interface energy are means of the cell's two interfaces. The interface energy is against the bulk semiconductor and the strained contact, whose strain energy is the learned potential's, at the chemical potentials given, which are in the middle of any range that is left free, and against the pure element for any added atoms. That with no reservoir has each cell at the potentials that favour it least, of those that the two crystals allow. A relaxation has settled once its forces are under 0.12 eV/Å and the next step promises under 0.03 eV, or once they are under 0.35 eV/Å and two steps have gained under 0.03 eV.", "check_against_measurements": {"summary": "This method failed its comparison with measurements on such contacts. Against published hole barriers of 38 contacts on bare or terminated diamond, it was 0.62 eV off (root mean square), and 0.31 eV too high on average. The difference between two contacts or terminations was 0.66 eV off, which ties with the 0.67 eV of predicting none. Compounds and interface energies are unchecked. That comparison came before terminated faces were made to keep their order, and a rerun of most of those cases was no better. The calculated gap is 5.30 eV, against a measured 5.47 (as quoted by Baumann and Nemanich, Journal of Applied Physics 83, 2072, 1998). So these values are this method's, and aren't known to be a real contact's.", "properties": {}}, "known_limit": "Where our DFT code holds a lanthanide's 4f shell in the core, it uses pslibrary's PAW files with an added f projector. That projector was set by agreement with VASP, so a repeat in VASP isn't wholly independent.", "notes": ["with one cell, the barrier is that of the arrangement found, and another search could give a different one", "the 4f electrons of Gd are held in the core, as for a trivalent atom", "every interface is clean and at 0 K; the search lets the outer 3 to 4 Å of each crystal mix, which for a reactive metal can take up most or all of the contact, as that may be only 11 Å thick", "the search is short and can miss the lowest arrangement, and the barriers have no image lowering or band bending", "the k-mesh is shifted to leave out the zone's centre, so states at a band's very edge aren't sampled; a negative barrier means that the Fermi level lies in the band, and its size is rough", "VASP supplied the band edges' small steps from the k-mesh to the true extrema, and the spin–orbit shift", "the learned potential was given Y in place of Gd"], "electron_barrier_eV": 4.54, "hole_barrier_eV": 0.76, "hse06_band_gap_eV": 5.3, "interface_energy_J_per_m2": 4.14, "interface_energy_with_no_reservoir_J_per_m2": 4.65, "values_are": "means over the cells", "cells_without_a_result": 0, "barrier_standard_error_eV": 0.14, "barrier_standard_error_is": "from the 0.14 eV by which such a contact's cells usually scatter", "chemical_potentials_against_the_elements_eV": {"C": 0.0, "Gd": -1.75, "B": -0.29}, "cells": [{"contact_face": "(100)", "contact_strains_percent": [-2.8, -2.8], "area_angstrom2": 31.7, "formula": "C94B41Gd8", "electron_barrier_eV": 4.54, "hole_barrier_eV": 0.76, "interface_energy_J_per_m2": 4.14, "k_mesh": [6, 6, 1], "largest_force_eV_per_angstrom": 0.247, "relaxation_settled": true, "thickest_mixed_layer_angstrom": 0.9, "contact_atoms": 49, "contact_atoms_over_3.6_angstrom_from_the_semiconductors": 34, "structure_from_the_learned_potential": {"lattice_angstrom": [[2.518, 5.035, 0.0], [-5.035, 2.518, 0.0], [1.438, -2.002, 31.914]], "species": ["B", "B", "B", "B", "B", "B", "B", "B", "B", "B", "Gd", "Gd", "B", "B", "C", "C", "C", "C", "C", "C", "C", "C", "C", "C", "C", "C", "C", "C", "C", "C", "C", "C", "C", "C", "C", "C", "C", "C", "C", "C", "C", "C", "C", "C", "C", "C", "C", "C", "C", "C", "C", "C", "C", "C", "C", "C", "C", "C", "C", "C", "C", "C", "C", "C", "C", "C", "C", "C", "C", "C", "C", "C", "C", "C", "C", "C", "C", "C", "C", "C", "C", "C", "C", "C", "C", "C", "C", "C", "C", "C", "C", "C", "C", "C", "C", "C", "C", "C", "C", "C", "C", "C", "C", "B", "C", "C", "C", "C", "C", "B", "B", "Gd", "Gd", "B", "B", "B", "B", "B", "B", "B", "B", "B", "B", "B", "B", "Gd", "Gd", "B", "B", "B", "B", "B", "B", "B", "B", "B", "B", "B", "B", "Gd", "Gd", "B", "B"], "cartesian_positions_angstrom": [[-0.889, 4.081, -11.808], [-1.671, 2.571, -11.766], [0.61, 4.587, -11.732], [-1.176, 1.067, -11.693], [-3.173, 3.349, -11.676], [-2.382, 4.864, -11.689], [-4.69, 2.849, -11.606], [-2.904, 6.373, -11.617], [-1.934, 3.703, -10.482], [1.62, 4.997, -10.318], [0.554, 2.403, -9.995], [-0.791, 6.384, -9.795], [-1.48, 3.661, -8.887], [1.285, 5.481, -8.134], [-1.309, 4.916, -8.004], [-1.24, 2.304, -7.981], [-3.755, 3.0, -7.911], [-3.774, 4.592, -7.853], [-0.048, 5.064, -7.205], [0.024, 0.085, -7.169], [-2.524, 4.997, -7.13], [-2.508, 2.556, -7.102], [0.009, 2.448, -7.094], [-2.523, 6.304, -6.303], [0.03, 3.77, -6.273], [-0.044, 6.304, -6.248], [-2.468, 3.771, -6.168], [-0.029, 1.25, -6.157], [-1.277, 6.288, -5.362], [1.271, 3.792, -5.379], [-1.234, 3.778, -5.333], [-1.284, 1.25, -5.325], [-3.772, 3.769, -5.303], [-3.769, 5.045, -4.454], [1.25, 5.032, -4.453], [-1.254, 5.034, -4.452], [-3.781, 2.505, -4.445], [-1.258, 2.515, -4.446], [0.0, 5.036, -3.561], [-2.518, 2.518, -3.561], [-2.518, 5.036, -3.561], [0.0, 0.0, -3.561], [0.0, 2.518, -3.561], [0.0, 6.294, -2.67], [-2.518, 3.777, -2.67], [-2.518, 6.294, -2.67], [0.0, 1.259, -2.67], [0.0, 3.777, -2.67], [1.259, 3.777, -1.78], [-1.259, 1.259, -1.78], [-1.259, 3.777, -1.78], [-1.259, 6.294, -1.78], [-3.777, 3.777, -1.78], [1.259, 5.036, -0.89], [-1.259, 2.518, -0.89], [-1.259, 5.036, -0.89], [-3.777, 2.518, -0.89], [1.259, 2.518, -0.89], [-2.518, 5.036, 0.0], [0.0, 0.0, 0.0], [0.0, 2.518, 0.0], [0.0, 5.036, 0.0], [-2.518, 2.518, 0.0], [-2.518, 6.294, 0.89], [0.0, 1.259, 0.89], [0.0, 3.777, 0.89], [-2.518, 1.259, 0.89], [-2.518, 3.777, 0.89], [-1.259, 3.777, 1.78], [-1.259, 6.294, 1.78], [-3.777, 3.777, 1.78], [1.259, 3.777, 1.78], [-1.259, 1.259, 1.78], [-1.259, 5.036, 2.67], [-3.777, 2.518, 2.67], [1.259, 2.518, 2.67], [1.259, 5.036, 2.67], [-1.259, 2.518, 2.67], [0.0, 2.518, 3.561], [0.0, 5.036, 3.561], [-2.518, 2.518, 3.561], [-2.518, 5.036, 3.561], [0.0, 0.0, 3.561], [-2.533, 6.298, 4.44], [-0.005, 3.783, 4.447], [-2.52, 1.256, 4.452], [0.005, 1.253, 4.45], [-2.524, 3.774, 4.46], [1.245, 3.805, 5.33], [-1.27, 6.29, 5.319], [-3.783, 3.77, 5.349], [-1.248, 1.256, 5.34], [-1.26, 3.765, 5.35], [1.235, 2.554, 6.182], [-1.27, 5.054, 6.208], [-3.768, 2.471, 6.234], [1.262, 5.06, 6.254], [-1.268, 2.483, 6.254], [-2.595, 5.098, 7.066], [0.034, 2.52, 7.138], [-2.541, 2.457, 7.152], [0.019, 5.041, 7.153], [-5.009, 2.505, 7.18], [-2.614, 3.799, 7.928], [-0.137, 3.789, 7.94], [-2.532, 6.253, 7.973], [0.198, 1.263, 8.034], [0.066, 6.251, 8.146], [-1.285, 4.021, 8.842], [-1.438, 5.724, 9.062], [-0.999, 1.389, 9.059], [-3.083, 2.984, 10.252], [0.637, 4.132, 10.258], [-0.752, 1.594, 10.742], [-1.746, 5.655, 10.81], [0.515, 2.077, 11.918], [-2.991, 5.118, 11.938], [-1.479, 4.374, 12.019], [-0.988, 2.853, 12.013], [-0.244, 0.578, 12.096], [-2.254, 6.64, 12.13], [-1.752, 1.346, 12.156], [-0.733, 5.884, 12.181], [-1.939, 5.441, 13.301], [-0.539, 1.775, 13.271], [-3.119, 2.941, 14.129], [0.659, 4.264, 14.128], [-1.925, 5.456, 14.92], [-0.546, 1.751, 14.887], [-2.243, 6.629, 16.145], [-0.985, 2.856, 16.122], [-3.004, 5.112, 16.206], [-1.743, 1.337, 16.063], [-0.727, 5.868, 16.092], [0.533, 2.098, 16.178], [-1.486, 4.351, 16.154], [-0.225, 0.579, 16.121], [-1.811, 5.499, 17.391], [-0.658, 1.708, 17.342], [-3.129, 2.981, 18.163], [0.676, 4.216, 18.219], [-1.803, 5.49, 19.018], [-0.655, 1.719, 18.949]]}, "structure_relaxed_in_r2scan": {"lattice_angstrom": [[2.518, 5.035, 0.0], [-5.035, 2.518, 0.0], [1.505, -2.012, 31.936]], "species": ["B", "B", "B", "B", "B", "B", "B", "B", "B", "B", "Gd", "Gd", "B", "B", "C", "C", "C", "C", "C", "C", "C", "C", "C", "C", "C", "C", "C", "C", "C", "C", "C", "C", "C", "C", "C", "C", "C", "C", "C", "C", "C", "C", "C", "C", "C", "C", "C", "C", "C", "C", "C", "C", "C", "C", "C", "C", "C", "C", "C", "C", "C", "C", "C", "C", "C", "C", "C", "C", "C", "C", "C", "C", "C", "C", "C", "C", "C", "C", "C", "C", "C", "C", "C", "C", "C", "C", "C", "C", "C", "C", "C", "C", "C", "C", "C", "C", "C", "C", "C", "C", "C", "C", "C", "B", "C", "C", "C", "C", "C", "B", "B", "Gd", "Gd", "B", "B", "B", "B", "B", "B", "B", "B", "B", "B", "B", "B", "Gd", "Gd", "B", "B", "B", "B", "B", "B", "B", "B", "B", "B", "B", "B", "Gd", "Gd", "B", "B"], "cartesian_positions_angstrom": [[-0.938, 4.076, -11.724], [-1.704, 2.559, -11.699], [0.567, 4.569, -11.627], [-1.21, 1.044, -11.599], [-3.206, 3.319, -11.63], [-2.437, 4.84, -11.623], [-4.732, 2.809, -11.537], [-2.963, 6.345, -11.523], [-1.995, 3.683, -10.43], [1.584, 4.982, -10.215], [0.473, 2.321, -9.954], [-0.804, 6.291, -9.816], [-1.55, 3.653, -8.837], [1.293, 5.411, -8.177], [-1.321, 4.902, -7.946], [-1.238, 2.313, -7.978], [-3.752, 2.998, -7.939], [-3.768, 4.588, -7.822], [-0.035, 5.058, -7.215], [0.012, 0.08, -7.183], [-2.53, 5.019, -7.11], [-2.502, 2.561, -7.099], [0.008, 2.449, -7.08], [-2.53, 6.32, -6.292], [0.033, 3.761, -6.272], [-0.038, 6.3, -6.255], [-2.464, 3.764, -6.155], [-0.034, 1.24, -6.161], [-1.272, 6.301, -5.367], [1.266, 3.786, -5.37], [-1.222, 3.787, -5.33], [-1.285, 1.256, -5.324], [-3.774, 3.764, -5.315], [-3.771, 5.033, -4.455], [1.249, 5.03, -4.453], [-1.254, 5.045, -4.453], [-3.78, 2.509, -4.445], [-1.258, 2.52, -4.443], [0.0, 5.036, -3.561], [-2.518, 2.518, -3.561], [-2.518, 5.036, -3.561], [0.0, 0.0, -3.561], [0.0, 2.518, -3.561], [0.0, 6.294, -2.67], [-2.518, 3.777, -2.67], [-2.518, 6.294, -2.67], [0.0, 1.259, -2.67], [0.0, 3.777, -2.67], [1.259, 3.777, -1.78], [-1.259, 1.259, -1.78], [-1.259, 3.777, -1.78], [-1.259, 6.294, -1.78], [-3.777, 3.777, -1.78], [1.259, 5.036, -0.89], [-1.259, 2.518, -0.89], [-1.259, 5.036, -0.89], [-3.777, 2.518, -0.89], [1.259, 2.518, -0.89], [-2.518, 5.036, 0.0], [0.0, 0.0, 0.0], [0.0, 2.518, 0.0], [0.0, 5.036, 0.0], [-2.518, 2.518, 0.0], [-2.518, 6.294, 0.89], [0.0, 1.259, 0.89], [0.0, 3.777, 0.89], [-2.518, 1.259, 0.89], [-2.518, 3.777, 0.89], [-1.259, 3.777, 1.78], [-1.259, 6.294, 1.78], [-3.777, 3.777, 1.78], [1.259, 3.777, 1.78], [-1.259, 1.259, 1.78], [-1.259, 5.036, 2.67], [-3.777, 2.518, 2.67], [1.259, 2.518, 2.67], [1.259, 5.036, 2.67], [-1.259, 2.518, 2.67], [0.0, 2.518, 3.561], [0.0, 5.036, 3.561], [-2.518, 2.518, 3.561], [-2.518, 5.036, 3.561], [0.0, 0.0, 3.561], [-2.518, 6.297, 4.441], [-0.006, 3.785, 4.449], [-2.51, 1.258, 4.45], [0.004, 1.253, 4.451], [-2.516, 3.773, 4.456], [1.254, 3.792, 5.324], [-1.26, 6.289, 5.329], [-3.776, 3.776, 5.344], [-1.247, 1.256, 5.352], [-1.261, 3.772, 5.361], [1.246, 2.55, 6.186], [-1.253, 5.055, 6.222], [-3.764, 2.478, 6.23], [1.278, 5.048, 6.251], [-1.263, 2.49, 6.256], [-2.573, 5.082, 7.069], [0.035, 2.524, 7.131], [-2.539, 2.462, 7.154], [0.036, 5.045, 7.152], [-5.002, 2.509, 7.185], [-2.619, 3.792, 7.927], [-0.097, 3.793, 7.928], [-2.501, 6.254, 7.974], [0.212, 1.277, 8.04], [0.06, 6.263, 8.157], [-1.271, 3.981, 8.841], [-1.427, 5.738, 9.073], [-0.983, 1.448, 9.051], [-3.057, 2.963, 10.312], [0.676, 4.174, 10.33], [-0.705, 1.602, 10.769], [-1.725, 5.646, 10.814], [0.548, 2.08, 11.934], [-2.952, 5.11, 11.95], [-1.45, 4.366, 12.037], [-0.952, 2.842, 12.042], [-0.209, 0.574, 12.115], [-2.218, 6.627, 12.163], [-1.713, 1.338, 12.159], [-0.701, 5.87, 12.179], [-1.882, 5.438, 13.332], [-0.523, 1.755, 13.301], [-3.096, 2.91, 14.368], [0.691, 4.245, 14.384], [-1.865, 5.438, 14.959], [-0.533, 1.718, 14.923], [-2.214, 6.606, 16.203], [-0.949, 2.834, 16.182], [-2.972, 5.085, 16.245], [-1.711, 1.314, 16.156], [-0.691, 5.847, 16.192], [0.571, 2.074, 16.212], [-1.45, 4.327, 16.21], [-0.192, 0.551, 16.172], [-1.805, 5.464, 17.483], [-0.6, 1.693, 17.42], [-3.087, 2.95, 18.03], [0.688, 4.21, 18.035], [-1.801, 5.451, 19.12], [-0.612, 1.696, 19.024]]}}], "notes_on_the_results": {"notes": ["the search could add or remove atoms at the chemical potentials given, as if from a reservoir, and the interface energy includes what that gained; had the two crystals been their only source, with pure elements left over, the same cells would give 4.65 J/m², or less if those elements reacted in turn"]}, "run_times": ["structure search with the learned potential PET-MAD (143 atoms): 1,023 s on 16 vCPUs (AMD EPYC).", "r²SCAN relaxation in our DFT code (143 atoms): 375 s on 16 vCPUs (AMD EPYC).", "r²SCAN single point in our DFT code (143 atoms): 239 s on 16 vCPUs (AMD EPYC)."]}